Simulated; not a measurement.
{"formula": "SrCa4Au5", "space_group": "P4/mmm", "property": "Mössbauer parameters", "of": {"nucleus": "197Au"}, "method": {"name": "r²SCAN", "program": "dft", "known_error": "Those of linear gold(I) were 11 to 38% too small, and those of square-planar gold(III) up to 1.9 mm/s off, most of all where the measured one is near zero."}, "notes": ["Spin–orbit coupling is left out, which can move the gradients at and beside Au. In our tests it moved some heavy elements' by next to nothing, and Bi's in Bi₂Se₃ by over half.", "The line was fitted to shifts from −1.47 to +2.45 mm/s, so one outside that range may be further off."], "caution": "Some of these results are doubtful; see the notes after them.", "values": {"sites": {"Au1": {"isomer_shift_mm_per_s": null, "quadrupole_splitting_mm_per_s": null}, "Au2": {"isomer_shift_mm_per_s": null, "quadrupole_splitting_mm_per_s": -0.03}, "Au3": {"isomer_shift_mm_per_s": null, "quadrupole_splitting_mm_per_s": -0.07}}}, "structure": {"cell": {"a": 3.659, "c": 18.087}, "sites": [["Sr", "1a", 0, 0, 0], ["Ca", "2g", 0, 0, 0.2065], ["Ca", "2g", 0, 0, 0.4021], ["Au", "1d", 0.5, 0.5, 0.5], ["Au", "2h", 0.5, 0.5, 0.1125], ["Au", "2h", 0.5, 0.5, 0.3037]], "relaxed_in": "r²SCAN", "starting_structure": "a calculated one from the Alexandria database"}, "ground_state": {"method": "r²SCAN", "program": "dft", "energy_above_hull_meV_per_atom": 46, "magnetic_order": "none"}, "notes_on_the_results": {"notes": ["The parameters are for atoms at rest. Velocities are for the γ ray of 77.3 keV. The splitting has the sign of eQVzz, for the ground level's tabulated quadrupole moment Q of +547 mb (Stone, IAEA, INDC(NDS)-0833, 2021). A site's number counts its element's sites in the structure's order.", "At Au1 the isomer shift comes out as +6.42 mm/s.", "At Au1 the calculation gives a quadrupole splitting of +0.01 mm/s, from Vzz = +0.048 along c and η = 0 (a coarser mesh of k-points changes it by 0.06 mm/s), with Vzz in 10²¹ V/m². The mesh changes the quadrupole splitting by more than its size, so it isn't given as a value.", "At Au2 the isomer shift comes out as +6.81 mm/s.", "At Au2, a coarser mesh of k-points changes the quadrupole splitting by 0.02 mm/s.", "So its gradient, in 10²¹ V/m², isn't given as a value: Vzz = −0.26 along c (towards a neighbouring Au) and η = 0.", "At Au3 the isomer shift comes out as +6.39 mm/s.", "At Au3, a coarser mesh of k-points changes the quadrupole splitting by 0.06 mm/s.", "So its gradient, in 10²¹ V/m², isn't given as a value: Vzz = −0.64 along c (towards a neighbouring Au) and η = 0.", "By Löwdin's projections in the DFT code, Au1's d orbitals hold 9.71 electrons, and dxy + dx²−y² − (dxz + dyz)/2 − dz² is 0.00, with z along the axis of Vzz; Au2's d orbitals hold 9.70 electrons, and dxy + dx²−y² − (dxz + dyz)/2 − dz² is 0.00, with z along the axis of Vzz; Au3's d orbitals hold 9.71 electrons, and dxy + dx²−y² − (dxz + dyz)/2 − dz² is 0.00, with z along the axis of Vzz. These counts move charge from anions to cations, so they compare only between sites with like neighbours, and to about 0.03 electron. A positive imbalance makes Vzz more positive, but uneven p orbitals, which aren't counted, often outweigh it.", "The isomer shift is against a source in Pt, from the density at the nucleus by a straight line that is fitted to the measured shifts of 12 sites. It misses those by nearly a fifth of their range, so the shift isn't given as a value."]}, "run_times": {"this_property": ["r²SCAN single point with electric field gradients (10 atoms, 1,734 k-points): 2.9 min on 4 vCPUs (Intel Xeon).", "r²SCAN single point with electric field gradients on a coarser k-mesh as a check (10 atoms, 864 k-points): 64 s on 4 vCPUs (Intel Xeon).", "r²SCAN single point (10 atoms, 392 k-points): 35 s on 4 vCPUs (AMD EPYC).", "Together these used 18 vCPU-minutes."]}}